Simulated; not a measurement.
{"formula": "AgS2Cl", "space_group": "C2/m", "property": "refractive index and optical absorption", "method": {"name": "r²SCAN+rVV10 by independent particles, moved to HSE06's gap, without excitons, local fields, phonons or spin–orbit coupling", "program": "dft", "known_error": "In our tests on 54 crystals with direct gaps over 1.2 eV, it missed the refractive index measured below the gap by 3% on average, while Abbe numbers were about a quarter too high, and absorption near the edge was often only half the measured."}, "notes": ["Local fields would lower the index and the absorption most for light polarised perpendicular to its layers. In our tests on four layered semiconductors, that index less the one within the layers was 0.2 to 0.6 too high, so a large birefringence may be half the real one, and a small one many times too small or of the wrong sign.", "The onsets share the error of HSE06's gap. In our tests on 80 compounds of Cu or Ag, HSE06 missed the measured gap by 0.35 eV on average, and was usually too narrow.", "Coordinates of k are in the reciprocal axes of the conventional cell.", "The remaining notes are on the crystal's structure and ground state.", "r²SCAN+rVV10 puts Cu's and Ag's filled d levels too high, so such a compound's gap is typically 0.6 to 1.1 eV too narrow, and can close."], "structure": {"cell": {"a": 13.352, "b": 3.919, "c": 7.434, "beta": 113.02}, "sites": [["Ag", "2a", 0, 0, 0], ["Ag", "2d", 0, 0.5, 0.5], ["S", "4i", 0.1568, 0, 0.5321], ["S", "4i", 0.1881, 0, 0.3025], ["Cl", "4i", 0.411, 0, 0.1398]], "relaxed_in": "r²SCAN+rVV10", "starting_structure": "a calculated one from the Alexandria database"}, "values": {"refractive_index_at_long_wavelengths": 3.36, "electronic_permittivity": 11.3, "refractive_index_at_589_nm": 3.56, "refractive_index_at_589_nm_by_polarisation": {"nearly perpendicular to the ac plane": 3.94, "at 9° from a": 3.34, "nearly perpendicular to the ab plane": 3.59}, "birefringence_at_long_wavelengths": 0.677, "birefringence_at_589_nm": 0.603, "abbe_number": null, "onset_of_direct_absorption_at_1_per_μm_eV": 1.1, "onset_above_band_gap_eV": 0.22, "onset_of_direct_absorption_at_10_per_μm_eV": 1.59, "direct_absorption_at_589_nm_per_μm": 63, "efficiency_of_an_ideal_solar_cell_0.5_μm_thick_by_direct_absorption_percent": 24.0}, "ground_state": {"method": "r²SCAN+rVV10", "program": "dft", "energy_above_hull_meV_per_atom": 37, "magnetic_order": "none"}, "notes_on_the_results": {"notes": ["Every transition is moved up by 0.40 eV, which makes the least direct gap 1.10 eV, as in HSE06. The band gap in HSE06 is 0.88 eV, and without phonons nothing is absorbed between the two.", "The transition across r²SCAN+rVV10's least direct gap, at a point near k = (0.5, 0, 0.3), is allowed: its Kane energy 2|p|²/m is 1.30 eV, as a mean over polarisations.", "Some polarisation reaches 1 per μm at 1.10 eV, and at 1.59 eV all of them do, a spread of 0.49 eV. The first polarisation lies at 53° from a and the last at 18° from c, 77° apart.", "Up to 8 eV, the mean ε₂, smoothed by 0.1 eV, has a peak of 21 at 2.0 eV.", "Light of 589 nm lies above the direct gap, so the index there is the real part of a complex one, which we haven't tested and which can change fast with the wavelength. The mean index doesn't rise from 656 nm to 486, where it is 4.58 and 1.99, so it has no Abbe number.", "Sunlight (AM1.5G) offers 52.1 mA/cm² above the band gap of 0.88 eV, of which a film 500 nm thick on a mirror, with no reflection at its front, absorbs 44.2 by direct transitions. With only the radiative loss of a perfect absorber with that gap, a film's efficiency would be 24.0%.", "The remaining notes are on the crystal's structure and ground state.", "The crystal's relaxation began in space group P-1 with 8 atoms in the primitive cell, and ended within 0.03 Å of the higher symmetry of space group C2/m."]}, "run_times": {"this_property": ["HSE06 single point with band energies (8 atoms, 96 k-points, bands at 7 k-points): 35 s on 16 vCPUs (Intel Xeon).", "HSE06 single point (8 atoms, 96 k-points): 26 s on 16 vCPUs (AMD EPYC).", "r²SCAN+rVV10 single point with independent-particle optics (8 atoms, 200 k-points, 100-point k-mesh for the optics, 72 bands, k·p interpolation between the k-points): 21 s on 16 vCPUs (Intel Xeon).", "r²SCAN+rVV10 single point with independent-particle optics (8 atoms, 200 k-points, 1 k-point for the optics, 13 empty bands): 14 s on 16 vCPUs (Intel Xeon).", "Together these used 26 vCPU-minutes."]}}